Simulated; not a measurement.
{"formula": "CsAgHfTe3", "space_group": "P2_1/m", "property": "point defect", "of": {"defect": "Tb on Ag's site"}, "method": {"name": "HSE06 supercell at one k-point, with the atoms held where r²SCAN+rVV10 left them after a search in PBEsol, and corrected for its size, with the 4f electrons of Tb held in the core, as many as Tb³⁺ has", "program": "VASP 6.6.1, with our DFT code for the band gap and the permittivities, and pydefect 0.10.1 for the correction", "known_error": "This sort of defect wasn't checked systematically, but donors' levels deeper than 0.1 eV were 0.3 eV from measured ones on average, and anion vacancies' 0.5 eV; any level at which the 4f shell of Tb gains or loses an electron is missing, and so is any charge that needs one."}, "notes": ["Charges from +2 to 0 were calculated, in a supercell of 48 atoms whose images lie 11.3 Å apart. There, at one mean-value k-point, away from Γ, VASP relaxed eleven defect structures with PBEsol, and then, with r²SCAN+rVV10, the best at each charge that the defect held. A relaxation stops, often at its first step in the second functional, once it is predicted to gain under 4 meV more in the first or 8 meV in the second, and that gain is counted. One that runs out of steps may have up to 50 meV left. The size correction (after Kumagai and Oba) uses a static permittivity of 8 to 24 by axis, from our DFT code's perturbation theory with r²SCAN. That functional gives this crystal a direct gap of only 0.49 eV, so the permittivity is a rough one, from a coarse k-mesh that avoids the points of high symmetry.", "The 4f electrons of Tb are held in the core, so any band edge, level or trapping that they would bring is left out.", "Only the nearest neighbours are listed, so longer bonds may be left out.", "The remaining notes are on the crystal's structure and ground state.", "r²SCAN+rVV10 puts Cu's and Ag's filled d levels too high, so such a compound's gap is typically 0.6 to 1.1 eV too narrow, and can close.", "With spin–orbit coupling a gap in r²SCAN+rVV10 is usually too narrow, so it needn't be nearer the real one than the gap without."], "caution": "Some of these results are doubtful; see the notes after them.", "values": {"host_band_gap_eV": 0.77, "further_charges_may_be_stable": true}, "structure": {"cell": {"a": 9.495, "b": 4.231, "c": 10.968, "beta": 113.51}, "sites": [["Cs", "2e", 0.2496, 0.25, 0.2774], ["Ag", "2e", 0.0723, 0.25, 0.6004], ["Hf", "2e", 0.6935, 0.25, 0.1632], ["Te", "2e", 0.1119, 0.25, 0.8663], ["Te", "2e", 0.5338, 0.25, 0.8705], ["Te", "2e", 0.7472, 0.25, 0.4348]], "relaxed_in": "r²SCAN+rVV10", "starting_structure": "a calculated one, made by putting other elements into a structure from the Materials Project or the Crystallography Open Database and relaxing it with the learned potential PET-OMat"}, "ground_state": {"method": "r²SCAN+rVV10", "program": "our DFT code", "energy_above_hull_meV_per_atom": 0, "magnetic_order": "none"}, "notes_on_the_results": {"notes": ["VASP then ran HSE06 on four of the defect's structures and on the perfect cell, with the atoms held. Those are the states that were stable in r²SCAN or might become so, and the hybrid hasn't tested any other charge. The valence-band top is the perfect cell's highest level, moved by r²SCAN's step from its k-point to the true top, and the gap of 0.8 eV is HSE06's by our DFT code. These values leave out spin–orbit coupling, which narrows the ground state's gap by 0.13 eV.", "As the Fermi level rises through the gap, the defect's charge goes from +2 to +1, then 0. (+2/+1) lies 0.45 eV above the valence-band top and 0.33 eV below the conduction-band bottom. (+1/0) isn't settled: at a charge of 0, a further electron may well be held like the one before it, but this method can't show by how much. It isn't known whether the defect can turn negative.", "Counting from the valence-band top, the study from r²SCAN+rVV10's energies, in the same gap, has (+2/+1) at 0.38 eV; (+1/0) not settled.", "At a charge of +2, it has 4 Te at 2.87 to 2.93 Å and 2 Ag at 3.14 Å, where Ag had 4 Te at 2.79 to 2.89 Å, 2 Ag at 2.97 Å and 2 Hf at 3.40 Å (of which 2 Hf are now 3.73 Å away). At a charge of +1, with one unpaired electron and 73% of the atoms' spin on one Hf and one Tb, it has 4 Te at 2.89 to 2.96 Å, 2 Ag at 3.17 Å and 1 Hf at 3.49 Å, where Ag had 4 Te at 2.79 to 2.89 Å, 2 Ag at 2.97 Å and 2 Hf at 3.40 Å (of which 1 Hf is now 3.61 Å away).", "These further numbers aren't settled. By HSE06's own states, at +2, +1 and 0, (+1/0) lies 0.18 eV inside the conduction band."]}, "run_times": {"this_property": ["Our DFT code, r²SCAN single point (12 atoms, 24 k-points): 13 s on 4 vCPUs (Intel Xeon).", "Our DFT code, r²SCAN single point (12 atoms, 120 k-points): 12 s on 16 vCPUs (Intel Xeon).", "Our DFT code, r²SCAN single point with band energies (12 atoms, 60 k-points, bands at 118 k-points): 37 s on 16 vCPUs (Intel Xeon).", "Our DFT code, r²SCAN single point with band energies, 2 runs (12 atoms): 26 s (48 k-points, bands at 4 k-points) and 41 s (60 k-points, bands at 21 k-points) on 4 vCPUs (Intel Xeon).", "Our DFT code, HSE06 single point, 2 runs (12 atoms, 48 k-points): 2.1 to 2.3 min each on 32 vCPUs (Intel Xeon).", "Our DFT code, r²SCAN DFPT permittivity and Born charges with their ground state (12 atoms, 30 k-points): 3.0 min on 16 vCPUs (AMD EPYC).", "Our DFT code, r²SCAN DFPT Γ-point phonons with their ground state (12 atoms, 30 k-points): 29 min on 16 vCPUs (Intel Xeon).", "pydefect, finite-size charge corrections, 15 runs: 2 to 7 s each on 4 vCPUs (Intel Xeon), summing to 45 s.", "Its runs, timed or not, include those on the perfect crystal, and the semilocal search for the defect's structures."]}}